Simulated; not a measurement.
{"formula": "ZnGeAs2", "space_group": "I-42d", "property": "the elastic constants, and the bulk, shear and Young's moduli", "method": {"name": "small strains, starting from the crystal as relaxed in rev-vdW-DF2", "program": "VASP 6.6.1", "run_in": "rev-vdW-DF2", "as_run": ["VASP strained the relaxed crystal, in rev-vdW-DF2."], "in_general": "The cell is strained slightly along each independent direction, its atoms are relaxed, and the elastic constants are read from the stresses, in the ground state's own method and magnetic order. The moduli are Hill's means for a dense polycrystal at 0 K. They say how a perfect crystal gives at first, and nothing of when it yields or breaks. Our DFT code, VASP or ABINIT gives the forces and stresses, and our own scripts fit the constants to them. Outside our DFT code they also relax the atoms, and they correct VASP's stress for its cutoff."}, "notes": ["VASP strained the relaxed crystal, in rev-vdW-DF2."], "values": {"bulk_modulus_in_GPa": 62, "shear_modulus_in_GPa": 38, "Young's_modulus_in_GPa": 94}, "structure": {"cell": {"a": 5.713, "c": 11.293}, "sites": [["Zn", "4a", 0, 0, 0], ["Ge", "4b", 0, 0, 0.5], ["As", "8d", 0.2494, 0.25, 0.125]], "relaxed_in": "rev-vdW-DF2", "starting_structure": "a measured one from the Crystallography Open Database"}, "notes_on_the_results": {"notes": ["Elastic constants in GPa (atoms relaxed under strains of about 2%, x along a and y in the plane of a and b): C₁₁ = 95.7, C₁₂ = 44.2, C₁₃ = 44.9, C₃₃ = 95.2, C₄₄ = 49.3, C₆₆ = 48.4.", "A polycrystal, by Hill's mean: bulk modulus 61.6 GPa, shear modulus 37.7 GPa, Young's modulus 93.8 GPa, Poisson's ratio 0.25."]}, "run_times": {"this_calculation": ["The learned potential PET-OMat, finite-difference Hessian to precondition DFT's relaxation, 4 runs (8 atoms): 9 to 13 s each on 4 vCPUs (Intel Xeon), summing to 42 s.", "VASP, rev-vdW-DF2 relaxation in a fixed cell for the elastic constants, 4 runs (8 atoms, 12×12×12 k-mesh, 3 steps): 12 to 52 min each on 16 vCPUs, summing to 2.0 h.", "Together these used 32 vCPU-hours."]}}